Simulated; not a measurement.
{"formula": "Sc4FeAg", "space_group": "C2/c", "property": "magnetic ground state among collinear orders", "method": {"name": "r²SCAN", "program": "dft", "known_error": "On metals of V to Ni other than oxides and halides in our tests, it told rightly whether a magnet has a net moment or is an antiferromagnet in 82 of 96, made strong magnets' net moments 14% too large on average, and gave moments to 13 of 22 that have no magnetic order. Its competing phases and elements may have used any of our builds. Put on one zero, their energies agreed within 0.13 meV per atom in nine of ten, but about one magnetic run in fifty ended in another state."}, "notes": ["The moments are spins alone, and a site's is that within a sphere whose radius is about 0.4 of its atom's shortest bond.", "A label such as Sc1 counts that element's sites, in the structure's order.", "r²SCAN puts the magnetic metals Cr, Fe and Co too low in energy beside many of their compounds, so one that has been made can seem unstable, most of all where that element is among its competing phases.", "Plain r²SCAN's moments in the antiferromagnetic metals that we tested were about right where the measured ones are large, but 1 to 2 μB too high where those are about 2 μB or less. Plain r²SCAN also gives moments, small or large, to many metals that have no magnetic order."], "caution": "Some of these results are doubtful; see the notes after them.", "values": {"magnetic_order": "antiferromagnetic", "kind_of_order_is_decided_in_this_method": true, "net_moment_μB_per_formula_unit": 0.0, "site_moments_μB": {"Sc1": [0.27, -0.27], "Sc2": [0.36, -0.36], "Fe": [1.79, -1.79]}, "list_of_orders": [{"order": "the ground state's order (spins opposed in none of the Fe–Fe pairs at 2.79 Å and all at 7.11 Å)", "energy_meV_per_magnetic_atom": -23}, {"order": "spins opposed in none of the Fe–Fe pairs at 2.79 Å and half at 7.11 Å", "energy_meV_per_magnetic_atom": -18.1}, {"order": "parallel spins on Fe", "energy_meV_per_magnetic_atom": 0}, {"order": "spins opposed in half of the Fe–Fe pairs at 2.79 Å and all at 7.11 Å", "energy_meV_per_magnetic_atom": 38}, {"order": "spins opposed in all of the Fe–Fe pairs at 2.79 Å and all at 7.11 Å", "energy_meV_per_magnetic_atom": 92}]}, "structure": {"cell": {"a": 8.048, "b": 11.717, "c": 5.576, "beta": 106.94}, "sites": [["Sc", "8f", 0.1019, 0.1742, 0.0457], ["Sc", "8f", 0.2169, 0.4204, 0.3914], ["Fe", "4e", 0, 0.0011, 0.25], ["Ag", "4e", 0, 0.6251, 0.25]], "relaxed_in": "r²SCAN", "starting_structure": "a calculated one from the Alexandria database"}, "ground_state": {"method": "r²SCAN", "program": "dft", "energy_above_hull_meV_per_atom": 69}, "notes_on_the_results": {"notes": ["By their coarse meshes of k-points, the list's energies can be several meV off.", "Spins are parallel out to 5.58 Å, and opposed in all of the Fe–Fe pairs at 7.11 Å and in all at 7.17 Å. The spins form alternating (010) layers, 5.9 Å apart.", "This is the lowest state found from 17 collinear starts. The list's distances and energies, per Fe, are from rougher runs with fewer k-points, on the structure relaxed from parallel spins. With the two compared states relaxed and with the full k-points, this state lies 29 meV per Fe below the state whose large Fe spins are parallel. The list leaves out further states, from +48 up."]}}